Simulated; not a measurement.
{"formula": "MgB2", "space_group": "P6/mmm", "property": "electron–phonon coupling and superconductivity", "method": {"name": "Harmonic phonons and their coupling to the electrons by linear response in r²SCAN, without spin–orbit coupling, and then the isotropic Eliashberg equations, with an assumed μ* of 0.13, the conventional value (arXiv:cond-mat/9604124), which we take at the phonons' root mean square energy", "program": "dft", "known_error": "In our tests on 39 superconductors it gave 0.3 to 5.5 times the measured transition temperature, and typically 1.3 times, on 20 its λ was typically 1.5 times the value inferred from experiment, and a few metals that hardly superconduct, or don't, got transitions of up to 12 K."}, "notes": ["The mesh of phonons stands for a supercell 12 Å wide. The electrons' smearing of 0.4 eV, with which the phonons were calculated, can hide a weak charge-density wave.", "Our own script gets the gap at 0 K, which is Δ and not 2Δ, from the isotropic transition by Mitrović's fit, the coherence length from that gap, and the penetration depth from λ and the plasma energy, as means over directions for a crystal without defects."], "structure": {"cell": {"a": 3.068, "c": 3.514}, "sites": [["Mg", "1a", 0, 0, 0], ["B", "2d", "1/3", "2/3", 0.5]], "relaxed_in": "r²SCAN", "starting_structure": "a measured one from the Crystallography Open Database"}, "values": {"electron_phonon_coupling_lambda": 0.67, "lambda_by_the_element_that_moves": {"Mg": 0.08, "B": 0.59}, "three_lowest_branches_share_of_lambda_percent": 10, "most_strongly_coupled_share_of_the_zone_that_gives_half_of_lambda_percent": 14, "superconducting_temperature_K": 15, "superconducting_temperature_at_other_mu_star_K": {"0.10": 21, "0.16": 10}, "superconducting_temperature_anisotropic_K": 39, "superconducting_temperature_by_mcmillans_formula_K": 16, "superconducting_temperature_by_allen_and_dynes_formula_K": 17, "superconducting_gap_meV": 2.4, "gap_spread_percent": 180, "london_penetration_depth_nm": 36, "coherence_length_nm": 49, "sommerfeld_coefficient_with_phonon_enhancement_mJ_per_K2_per_mol_of_formula_units": 2.6, "states_of_both_spins_at_fermi_level_per_eV_per_atom": 0.22, "plasma_energy_eV": 7.1, "root_mean_square_fermi_speed_1e6_m_per_s": 0.92, "coupling_weighted_logarithmic_mean_phonon_energy_meV": 61, "coupling_weighted_root_mean_square_phonon_energy_meV": 66, "lambda_times_mean_square_phonon_energy_meV2": 2900, "phonon_energy_below_which_half_of_lambda_lies_meV": 66, "highest_phonon_energy_meV": 100}, "measured": ["The measured resistivity is 9.6 μΩ cm, at 300 K, by electrical transport, on a polycrystalline wire (Canfield et al., arXiv:cond-mat/0212445, 2002).", "The measured superconducting critical temperature is 39 K, by resistivity and magnetic susceptibility, on a polycrystal (Gorshunov et al., arXiv:cond-mat/0103164, 2001).", "The measured Sommerfeld coefficient is 2.6 mJ/K² per mole of formula units, extrapolated to the upper critical field of 16 T, from the specific heat, on a powder (Fisher et al., arXiv:cond-mat/0107072, 2001).", "A measured resistivity includes scattering by defects, and in a magnet by spins.", "A measured coefficient includes the enhancement of the electrons' mass by phonons and by spin fluctuations.", "Measured: Sommerfeld coefficient 0.9 mJ/(K²·mol of atoms) (normal state, from fields up to 16 T, specific heat).", "Measured: electron–phonon coupling constant 0.9 (by McMillan's formula, from measured Tc and average phonon energy, mu* = 0.1 assumed).", "Measured: electron–phonon coupling constant 0.89 (polycrystal, 87.7% dense, by McMillan's formula, McMillan formula with Tc = 39 K).", "Measured: plasma energy 6.3 eV (in the basal plane, 295 K, ellipsometry and reflectivity).", "Measured: plasma energy 6.3 eV (roughly, along c, from the spectral weight below 1.7 eV, at room temperature, by ellipsometry and reflectivity, on a single crystal).", "Measured: superconducting temperature 39 K (natural boron isotope mixture).", "Measured: superconducting temperature 39 K (hexagonal)."], "ground_state": {"method": "r²SCAN", "program": "dft", "energy_above_hull_meV_per_atom": 0, "magnetic_order": "none"}, "notes_on_the_results": {"notes": ["The anisotropic transition temperature is from equations that let the gap vary over the Fermi surface, and follow the density of states away from the Fermi level. At a quarter of that temperature, the middle 90% of the states at the Fermi level have gaps of 0.83 to 6.94 meV, a spread of 181% of their mean. Those gaps fall into two groups, with about 60% of the states near 1.36 and the rest near 6.46 meV.", "With an eighth of the points on the mesh for the Fermi surface, λ comes out within 1%, and the transition 0.1 K higher. The full mesh's density of states is within 3% of the converged one. The phonons' own mesh wasn't refined."]}, "run_times": {"this_property": ["r²SCAN single point (3 atoms, 448 k-points): 5 s on 4 vCPUs (Intel Xeon Platinum 8259CL).", "r²SCAN relaxation, 2 runs (3 atoms): 5 s (1,584 k-points, 5 steps) and 9 s (9,196 k-points, 6 steps) on 4 vCPUs.", "r²SCAN DFPT electron–phonon coupling with its ground state, Boltzmann resistivity and Eliashberg equations (3 atoms, 12×12×12 k-mesh, 4×4×4 q-mesh, 32×32×32 fine k- and q-mesh): 12 min on 16 vCPUs (Intel Xeon).", "Together these used 3.1 vCPU-hours."]}}